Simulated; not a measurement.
{"formula": "CaRhF5", "space_group": "C2/c", "property": "refractive index and optical absorption", "method": {"name": "r²SCAN by independent particles, moved to HSE06's gap, without excitons, local fields, phonons or spin–orbit coupling", "program": "dft"}, "notes": ["If this gap lies between the filled and the empty d levels of Rh, excitations within that shell can absorb light far below it.", "The onsets share the error of HSE06's gap. In our tests on 13 compounds of Ru, Rh or Os without moments, to which it gave under 2.3 eV, HSE06's gap was always wider than the measured one, by 0.35 eV on average.", "Coordinates of k are in the reciprocal axes of the conventional cell.", "The remaining notes are on the crystal's structure and ground state.", "In our tests on compounds of Rh, Ir, Pd, Pt or Au with oxygen or a halogen, the gap in r²SCAN was typically 30 to 50% narrower than HSE06's, which may itself be too wide."], "caution": "Some of these results are doubtful; see the notes after them.", "values": {"refractive_index_at_long_wavelengths": 1.6, "electronic_permittivity": 2.55, "refractive_index_at_589_nm": 1.63, "refractive_index_at_589_nm_by_polarisation": {"along b": 1.58, "perpendicular to the bc plane": 1.6, "along c": 1.7}, "birefringence_at_long_wavelengths": 0.079, "birefringence_at_589_nm": 0.115, "abbe_number": 26, "onset_of_direct_absorption_at_1_per_μm_eV": 3.87, "onset_above_band_gap_eV": 0.75, "onset_of_direct_absorption_at_10_per_μm_eV": 3.96, "direct_absorption_at_589_nm_per_μm": 0, "efficiency_of_an_ideal_solar_cell_0.5_μm_thick_by_direct_absorption_percent": 0.3}, "structure": {"cell": {"a": 9.096, "b": 6.588, "c": 7.59, "beta": 114.59}, "sites": [["Ca", "4e", 0, 0.459, 0.25], ["Rh", "4a", 0, 0, 0], ["F", "4e", 0, 0.0925, 0.25], ["F", "8f", 0.0124, 0.2981, 0.9713], ["F", "8f", 0.2356, 0.0254, 0.6226]], "relaxed_in": "r²SCAN", "starting_structure": "a calculated one from the Alexandria database"}, "ground_state": {"method": "r²SCAN", "program": "dft", "energy_above_hull_meV_per_atom": 33, "magnetic_order": "none"}, "notes_on_the_results": {"notes": ["The shift to HSE06's gap, of 1.85 eV, is probably set by d or f levels. It would then be false for the other transitions, and this spectrum far from the real one.", "Every transition is moved up by 1.85 eV, which makes the least direct gap 3.12 eV, as in HSE06. That is also its band gap.", "The transition across r²SCAN's least direct gap, at the zone-boundary point k = (1, 0, 0), is forbidden or nearly so: its Kane energy 2|p|²/m is under 0.01 eV. No transition at that point up to 3.0 eV higher has a mean Kane energy of 1 eV.", "Direct absorption that is under 1 per μm, but can still matter in a thick piece, begins at the least direct gap of 3.12 eV.", "Some polarisation reaches 1 per μm at 3.80 eV, but from 5.99 to 6.17 eV none does, and only at 6.63 eV do they all. The first polarisation lies at 11° from c and the last nearly perpendicular to the bc plane, 86° apart. In between, the strongest absorption falls back to 0.19 per μm, at 6.10 eV.", "Up to 10 eV, the mean ε₂, smoothed, has peaks of 1.4 at 4.1 eV, 4.6 at 8.9 eV and 3.7 at 9.5 eV.", "Sunlight (AM1.5G) offers 1.3 mA/cm² above the band gap of 3.12 eV, of which a film 500 nm thick on a mirror, with no reflection at its front, absorbs 0.1. With only the radiative loss of a perfect absorber with that gap, a film's efficiency would be 0.3%. That is as uncertain as the absorption near the edge.", "The shift exceeds the gap that it corrects, so the strength of the absorption near the edge is uncertain.", "A weaker band lies below the main absorption, and the onset at 1 per μm may be either's."], "on_the_method": {"known_error": "In our test on pyrite, in which so large a shift was set by d levels, this method put the edge of absorption over 1 eV too high."}}, "run_times": {"this_property": ["HSE06 single point with band energies (14 atoms, 75 k-points, bands at 5 k-points): 35 s on 16 vCPUs (AMD EPYC).", "r²SCAN single point with independent-particle optics, 2 runs (14 atoms, 84 k-points): 16 s (1 k-point for the optics, 39 empty bands) and 12 min (64 empty bands) on 4 vCPUs (AMD EPYC).", "Together these used 57 vCPU-minutes."]}}